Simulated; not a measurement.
{"formula": "K3LaP2S8", "space_group": "P2_1/c", "property": "electric field gradients and quadrupole couplings", "method": {"name": "r²SCAN+rVV10", "program": "dft", "known_error": "In our tests on 74 crystals, 83 quadrupole couplings of various elements lay typically 10% from the measured ones, and within 25% four times in five, though small ones can be far off."}, "notes": ["The gradients are for atoms at rest. Vzz is the tensor's principal value of largest size. A coupling is the size of eQVzz/h, for the isotope's tabulated quadrupole moment Q (Stone, IAEA, INDC(NDS)-0833, 2021). A site's number counts its element's sites in the structure's order.", "The remaining notes are on the crystal's structure and ground state.", "The gap in r²SCAN+rVV10 is typically 20 to 30% too narrow, by our tests."], "caution": "Some of these results are doubtful; see the notes after them.", "structure": {"cell": {"a": 9.12, "b": 16.948, "c": 9.411, "beta": 90.95}, "sites": [["K", "4e", 0.1183, 0.211, 0.3716], ["K", "4e", 0.2288, 0.0262, 0.9833], ["K", "4e", 0.3819, 0.7033, 0.6252], ["La", "4e", 0.2739, 0.5143, 0.0309], ["P", "4e", 0.0225, 0.6008, 0.7739], ["P", "4e", 0.4893, 0.105, 0.2502], ["S", "4e", 0.0376, 0.0197, 0.313], ["S", "4e", 0.0645, 0.6282, 0.5712], ["S", "4e", 0.1615, 0.6601, 0.9089], ["S", "4e", 0.189, 0.1309, 0.6808], ["S", "4e", 0.2931, 0.6223, 0.283], ["S", "4e", 0.3655, 0.1749, 0.126], ["S", "4e", 0.4523, 0.5153, 0.7431], ["S", "4e", 0.4578, 0.1288, 0.4625]], "relaxed_in": "r²SCAN+rVV10", "starting_structure": "a measured one from the Crystallography Open Database"}, "values": {"sites": {"K1": {"Vzz_1e21_V_per_m2": 2.04, "asymmetry": 0.33, "isotope": "39K", "quadrupole_coupling_size_MHz": 2.97, "highest_NQR_line_MHz": 1.51}, "K2": {"Vzz_1e21_V_per_m2": -1.45, "asymmetry": 0.17, "isotope": "39K", "quadrupole_coupling_size_MHz": 2.11, "highest_NQR_line_MHz": 1.06}, "K3": {"Vzz_1e21_V_per_m2": 1.54, "asymmetry": 0.79, "isotope": "39K", "quadrupole_coupling_size_MHz": 2.24, "highest_NQR_line_MHz": 1.23}, "La": {"Vzz_1e21_V_per_m2": -8.12, "asymmetry": 0.27, "Vzz_axis": "at 21° to its shortest bond (to S)", "isotope": "139La", "quadrupole_coupling_size_MHz": 40.5, "highest_NQR_line_MHz": 8.61}, "P1": {"Vzz_1e21_V_per_m2": 1.82, "asymmetry": 0.99}, "P2": {"Vzz_1e21_V_per_m2": -1.79, "asymmetry": 0.67}, "S1": {"Vzz_1e21_V_per_m2": 17.0, "asymmetry": 0.14, "isotope": "33S", "quadrupole_coupling_size_MHz": 28.5, "highest_NQR_line_MHz": 14.3}, "S2": {"Vzz_1e21_V_per_m2": 19.0, "asymmetry": 0.07, "isotope": "33S", "quadrupole_coupling_size_MHz": 31.8, "highest_NQR_line_MHz": 15.9}, "S3": {"Vzz_1e21_V_per_m2": 17.7, "asymmetry": 0.13, "isotope": "33S", "quadrupole_coupling_size_MHz": 29.6, "highest_NQR_line_MHz": 14.9}, "S4": {"Vzz_1e21_V_per_m2": 17.4, "asymmetry": 0.1, "isotope": "33S", "quadrupole_coupling_size_MHz": 29.1, "highest_NQR_line_MHz": 14.6}, "S5": {"Vzz_1e21_V_per_m2": 17.2, "asymmetry": 0.19, "isotope": "33S", "quadrupole_coupling_size_MHz": 28.9, "highest_NQR_line_MHz": 14.5}, "S6": {"Vzz_1e21_V_per_m2": 18.9, "asymmetry": 0.07, "isotope": "33S", "quadrupole_coupling_size_MHz": 31.6, "highest_NQR_line_MHz": 15.8}, "S7": {"Vzz_1e21_V_per_m2": 16.9, "asymmetry": 0.09, "isotope": "33S", "quadrupole_coupling_size_MHz": 28.3, "highest_NQR_line_MHz": 14.2}, "S8": {"Vzz_1e21_V_per_m2": 16.0, "asymmetry": 0.12, "isotope": "33S", "quadrupole_coupling_size_MHz": 26.8, "highest_NQR_line_MHz": 13.5}}}, "ground_state": {"method": "r²SCAN+rVV10", "program": "dft", "energy_above_hull_meV_per_atom": 0, "magnetic_order": "none"}, "notes_on_the_results": {"notes": ["Where the asymmetry is near 1, Vzz's sign and axis say little."]}, "run_times": {"this_property": ["r²SCAN+rVV10 single point with electric field gradients (56 atoms, 36 k-points): 60 s on 16 vCPUs (Intel Xeon)."]}}